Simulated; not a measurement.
{"formula": "Cs3LiPa3Se8", "space_group": "R-3m", "property": "electric field gradients and quadrupole couplings", "method": {"name": "r²SCAN+rVV10", "program": "dft", "known_error": "In our tests on 74 crystals, none a known magnet or with a U, 83 quadrupole couplings lay typically 10% from the measured ones, but small ones can be far off, and in four salts with nearly degenerate d orbitals Fe's Mössbauer splittings were mostly 1.6 to 3 times too large."}, "notes": ["The gradients are for atoms at rest. Vzz is the tensor's principal value of largest size. A coupling is the size of eQVzz/h, for the isotope's tabulated quadrupole moment Q (Stone, IAEA, INDC(NDS)-0833, 2021). A site's number counts its element's sites in the structure's order.", "Spin–orbit coupling is left out, which can move the gradients at and beside Pa. In our tests it moved some heavy elements' by next to nothing, and Bi's in Bi₂Se₃ by over half.", "The gradients are those of the magnetic state, whose order, uneven filling of the orbitals or slight distortion can give a site a gradient or an asymmetry that the structure's symmetry forbids. Where it makes a site's atoms differ, the largest is given. An NQR line leaves out the hyperfine field of that order, which would split it.", "The remaining notes are on the crystal's structure and ground state.", "Few compounds of Pa have been made, so a missing competing phase is likelier than usual.", "A partly filled 5f shell has several states in r²SCAN, and a calculation can end in one that is up to 0.1 eV per atom above the lowest, with another gap and another ranking of the magnetic orders.", "r²SCAN puts the filled 5f levels of protactinium too high and the empty ones too low, so the real gap may be much wider than r²SCAN's.", "With spin–orbit coupling a gap in r²SCAN+rVV10 is usually too narrow, so it needn't be nearer the real one than the gap without.", "r²SCAN+rVV10 can choose the wrong magnetic order, or give one to a crystal that really has none."], "caution": "The crystal's structure or ground state is in some doubt; see the notes after the results.", "values": {"sites": {"Cs": {"Vzz_1e21_V_per_m2": -11.8, "asymmetry": 0.74, "isotope": "133Cs", "quadrupole_coupling_size_MHz": 0.982, "highest_NQR_line_MHz": 0.198}, "Li": {"Vzz_1e21_V_per_m2": 0.027, "asymmetry": 0.0, "Vzz_axis": "along c", "isotope": "7Li", "quadrupole_coupling_size_MHz": 0.026, "highest_NQR_line_MHz": 0.013}, "Pa": {"Vzz_1e21_V_per_m2": null}, "Se1": {"Vzz_1e21_V_per_m2": 0.27, "asymmetry": 0.0}, "Se2": {"Vzz_1e21_V_per_m2": 1.76, "asymmetry": 0.67}}}, "structure": {"cell": {"a": 8.453, "c": 25.089}, "sites": [["Cs", "9d", 0.5, 0, 0.5], ["Li", "3a", 0, 0, 0], ["Pa", "9e", 0.5, 0, 0], ["Se", "6c", 0, 0, 0.2694], ["Se", "18h", 0.1614, 0.8386, 0.6058]], "relaxed_in": "r²SCAN+rVV10", "starting_structure": "a calculated one from the Alexandria database"}, "ground_state": {"method": "r²SCAN+rVV10", "program": "dft", "energy_above_hull_meV_per_atom": 70, "magnetic_order": "ferromagnetic", "kind_of_order_is_decided_in_this_method": false}, "notes_on_the_results": {"notes": ["In 10²¹ V/m², Vzz comes out as +18.7 (asymmetry 0.31) at Pa. That isn't given as a value, since the f shell may be partly filled, and this calculation can't be relied on for which of its orbitals are filled.", "The remaining notes are on the crystal's structure and ground state.", "The ground state's moments on protactinium are the spins alone, without the orbital moments that spin–orbit coupling brings. The real moments on protactinium, and their order, may be quite different, or they may vanish.", "The magnetic order is undecided, since the lowest states are too close to rank with confidence.", "The gap depends on the order: in r²SCAN+rVV10 and on the same k-points, another state, with opposed spins and no net moment, has a gap that is 0.08 eV wider."]}, "run_times": {"this_property": ["r²SCAN+rVV10 single point with electric field gradients (15 atoms, 98 k-points, spin-polarised): 5.2 min on 16 vCPUs (Intel Xeon)."]}}